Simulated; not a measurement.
{"formula": "K2NaAlP2", "space_group": "Ibam", "property": "infrared spectrum", "method": {"name": "r²SCAN+rVV10, from the harmonic vibrations at Γ and the Born charges, with the response to a field in r²SCAN", "program": "dft", "known_error": "In our tests of r²SCAN on 200 measured infrared and Raman lines of 41 crystals, half of the frequencies were within 1.6% and nine in ten within 7%, soft ones worst, but no intensity was compared with a measurement."}, "notes": ["By symmetry, the optical modes are 4Ag + 6B1g + 4B2g + 4B3g, seen in Raman spectra alone; 3B1u + 5B2u + 5B3u, seen in infrared spectra alone; and 2Au, seen in neither.", "Only a few kinds of bond are examined in naming a mode's motion, so it may also stretch others.", "The lines are at their harmonic, transverse frequencies. Stability away from Γ wasn't calculated. Intensities are areas, averaged over directions and for a mole of the formula as it's written. A relative one has the largest as 100, and is null where symmetry forbids the line. Brackets give the direction of the field that is absorbed. Only the main shares of the kinetic energy are given.", "The remaining notes are on the crystal's structure and ground state.", "The gap in r²SCAN+rVV10 is typically 20 to 30% too narrow, by our tests."], "structure": {"cell": {"a": 6.558, "b": 14.485, "c": 6.253}, "sites": [["K", "8j", 0.2361, 0.1764, 0], ["Na", "4a", 0, 0, 0.25], ["Al", "4b", 0.5, 0, 0.25], ["P", "8j", 0.1989, 0.4079, 0]], "relaxed_in": "r²SCAN+rVV10", "starting_structure": "a calculated one from the Materials Project"}, "values": {"infrared_active_lines": 13, "strongest_line_cm-1": 319, "its_intensity_km_per_mol": 955, "total_intensity_km_per_mol": 2021, "highest_polar_longitudinal_frequency_cm-1": 402, "lines": [{"frequency_cm-1": 92, "symmetry": "Au", "relative_intensity": null, "raman_active": false, "kinetic_energy": "K 100%"}, {"frequency_cm-1": 93, "symmetry": "B3u (∥ a)", "relative_intensity": 3, "raman_active": false, "kinetic_energy": "K 79%"}, {"frequency_cm-1": 93, "symmetry": "Ag", "relative_intensity": null, "raman_active": true, "kinetic_energy": "K 99%"}, {"frequency_cm-1": 99, "symmetry": "B1g", "relative_intensity": null, "raman_active": true, "kinetic_energy": "K 91%"}, {"frequency_cm-1": 105, "symmetry": "B1g", "relative_intensity": null, "raman_active": true, "kinetic_energy": "K 81%, P 17%"}, {"frequency_cm-1": 107, "symmetry": "B3g", "relative_intensity": null, "raman_active": true, "kinetic_energy": "K 99%"}, {"frequency_cm-1": 111, "symmetry": "B1u (∥ c)", "relative_intensity": 7, "raman_active": false, "kinetic_energy": "K 58%, P 18%"}, {"frequency_cm-1": 111, "symmetry": "B2u (∥ b)", "relative_intensity": 3, "raman_active": false, "kinetic_energy": "K 74%"}, {"frequency_cm-1": 114, "symmetry": "B2g", "relative_intensity": null, "raman_active": true, "kinetic_energy": "K 76%, Na 21%"}, {"frequency_cm-1": 129, "symmetry": "B3u (∥ a)", "relative_intensity": 4, "raman_active": false, "kinetic_energy": "K 68%"}, {"frequency_cm-1": 138, "symmetry": "Ag", "relative_intensity": null, "raman_active": true, "kinetic_energy": "K 98%"}, {"frequency_cm-1": 155, "symmetry": "B2u (∥ b)", "relative_intensity": 15, "raman_active": false, "kinetic_energy": "K 55%, P 25%, Na 19%"}, {"frequency_cm-1": 164, "symmetry": "B2g", "relative_intensity": null, "raman_active": true, "kinetic_energy": "Na 69%, K 23%"}, {"frequency_cm-1": 167, "symmetry": "B1u (∥ c)", "relative_intensity": 4, "raman_active": false, "kinetic_energy": "Na 72%, Al 15%"}, {"frequency_cm-1": 168, "symmetry": "B2u (∥ b)", "relative_intensity": 4, "raman_active": false, "kinetic_energy": "P 33%, Na 29%, K 26%"}, {"frequency_cm-1": 174, "symmetry": "B1g", "relative_intensity": null, "raman_active": true, "kinetic_energy": "P 61%, K 23%"}, {"frequency_cm-1": 191, "symmetry": "B3g", "relative_intensity": null, "raman_active": true, "kinetic_energy": "Na 83%, P 17%"}, {"frequency_cm-1": 201, "symmetry": "B3u (∥ a)", "relative_intensity": 4, "raman_active": false, "kinetic_energy": "P 77%"}, {"frequency_cm-1": 206, "symmetry": "B3g", "relative_intensity": null, "raman_active": true, "kinetic_energy": "Al 48%, P 45%"}, {"frequency_cm-1": 206, "symmetry": "B2g", "relative_intensity": null, "raman_active": true, "kinetic_energy": "P 45%, Al 45%"}, {"frequency_cm-1": 216, "symmetry": "Ag", "relative_intensity": null, "raman_active": true, "kinetic_energy": "P 97%"}, {"frequency_cm-1": 230, "symmetry": "B1g", "relative_intensity": null, "raman_active": true, "kinetic_energy": "P 54%, Na 27%, Al 16%"}, {"frequency_cm-1": 240, "symmetry": "B2u (∥ b)", "relative_intensity": 0, "raman_active": false, "kinetic_energy": "P 68%, Na 29%"}, {"frequency_cm-1": 251, "symmetry": "B3u (∥ a)", "relative_intensity": 23, "raman_active": false, "kinetic_energy": "Na 63%, P 36%"}, {"frequency_cm-1": 264, "symmetry": "B1g", "relative_intensity": null, "raman_active": true, "kinetic_energy": "Na 54%, P 37%"}, {"frequency_cm-1": 287, "symmetry": "Au", "relative_intensity": null, "raman_active": false, "kinetic_energy": "P 100%"}, {"frequency_cm-1": 302, "symmetry": "Ag", "relative_intensity": null, "raman_active": true, "kinetic_energy": "P 100%", "motion": "stretches Al–P"}, {"frequency_cm-1": 305, "symmetry": "B2g", "relative_intensity": null, "raman_active": true, "kinetic_energy": "Al 52%, P 46%", "motion": "stretches Al–P"}, {"frequency_cm-1": 309, "symmetry": "B3g", "relative_intensity": null, "raman_active": true, "kinetic_energy": "Al 52%, P 38%", "motion": "stretches Al–P"}, {"frequency_cm-1": 319, "symmetry": "B1u (∥ c)", "relative_intensity": 100, "raman_active": false, "kinetic_energy": "Al 62%, P 37%", "motion": "stretches Al–P"}, {"frequency_cm-1": 374, "symmetry": "B3u (∥ a)", "relative_intensity": 25, "raman_active": false, "kinetic_energy": "Al 71%, P 27%", "motion": "stretches Al–P"}, {"frequency_cm-1": 382, "symmetry": "B1g", "relative_intensity": null, "raman_active": true, "kinetic_energy": "Al 74%, P 25%", "motion": "stretches Al–P"}, {"frequency_cm-1": 383, "symmetry": "B2u (∥ b)", "relative_intensity": 19, "raman_active": false, "kinetic_energy": "Al 65%, P 32%", "motion": "stretches Al–P"}]}, "ground_state": {"method": "r²SCAN+rVV10", "program": "dft", "energy_above_hull_meV_per_atom": 0, "magnetic_order": "none"}, "notes_on_the_results": {"notes": ["The Born charges, as means over directions and each element's atoms, are 1.12 for K, 0.82 for Na, 1.89 for Al and −2.48 for P. A line's dipole needn't follow from the mean Born charges, since their principal values run from 0.36 to 1.27 for Na, from 1.03 to 3.23 for Al and from −3.09 to −1.58 for P."]}, "run_times": {"this_property": ["r²SCAN+rVV10 finite-difference Γ-point phonons with their ground state (12 atoms, 48 k-points): 38 s on 16 vCPUs (AMD EPYC).", "r²SCAN DFPT permittivity and Born charges with their ground state (12 atoms, 48 k-points, further k-points of its own for the field's response): 14 s on 16 vCPUs (AMD EPYC).", "Together these used 14 vCPU-minutes."]}}